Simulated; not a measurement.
{"formula": "YNiRh2Si2", "space_group": "Imma", "property": "orbital make-up of the electronic states", "method": {"name": "r²SCAN, with Löwdin's projections of the states", "program": "our DFT code", "known_error": "In our tests on 61 crystals, our DFT code and VASP agreed within 0.05 eV on a centre and 1 point on a share nine times in ten, but another choice of orbitals often changes a share by 10 to 60% of itself, and typically moves a centre by 0.1 eV, or by 0.3 for an early metal's d and 0.7 for a metal's p."}, "notes": ["Our DFT code projects the states on free atoms' orbitals, made orthogonal by Löwdin's method, and our own script averages over energy, so counts and shares are approximate.", "A shell's centre is the mean energy of the middle 80% of its filled states, over all its element's atoms, and its marks are the means around their 10% and 90% points. Its count includes its share of the bonds, so a formally empty shell has one too.", "Energies are from the Fermi level, and states are counted down to −12 eV, or −17 for Y 4d and Si 3p. A shell may have gaps between its marks, so its centre is a mean and needn't be a level. Weight in a distant band can pull a mark far out, and the centre too.", "Densities of states are of both spins, and are converged to about 5%, except beside narrow peaks and in dips. Those at the Fermi level are averaged over about 0.1 eV, so beside a steep edge they take in its tail.", "The rest of the states lies in shells that aren't named, such as most elements' outer s, or in no orbital, as between the atoms. Most metals' empty p shells aren't projected on, so their neighbours' counts and shares take in part of that weight.", "The d shell of Y is wide enough to take in part of the neighbours' states, so its weight in the filled states and at the Fermi level can be too high."], "values": {"filled_shells": {"Y 4d": {"electrons_per_atom": 2.0, "centre_eV": -3.1, "lower_mark_eV": -7.6, "upper_mark_eV": -0.6}, "Ni 3d": {"electrons_per_atom": 8.9, "centre_eV": -2.54, "lower_mark_eV": -4.4, "upper_mark_eV": -1.4}, "Rh 4d": {"electrons_per_atom": 8.4, "centre_eV": -3.4, "lower_mark_eV": -5.8, "upper_mark_eV": -1.6}, "Si 3p": {"electrons_per_atom": 2.8, "centre_eV": -4.52, "lower_mark_eV": -7.4, "upper_mark_eV": -1.3}}, "states_at_the_fermi_level_per_eV_per_atom": 0.33, "mean_states_per_eV_per_atom_in_ranges_from_the_fermi_level": {"−1.5 to 0 eV": 0.42, "−0.3 to 0 eV": 0.37, "0 to 0.3 eV": 0.42, "0 to 1.5 eV": 0.5}, "shares_at_the_fermi_level_percent": {"Rh 4d": 28, "Ni 3d": 23, "Si 3p": 17, "Y 4d": 16, "the rest": 16}, "states_at_the_fermi_level_per_eV_per_atom_of_its_element": {"Y 4d": 0.32, "Ni 3d": 0.44, "Rh 4d": 0.27, "Si 3p": 0.17}}, "structure": {"cell": {"a": 7.13, "b": 9.067, "c": 5.562}, "sites": [["Y", "4e", 0, 0.25, 0.7142], ["Ni", "4c", 0.25, 0.25, 0.25], ["Rh", "8f", 0.2827, 0, 0], ["Si", "8h", 0, 0.0879, 0.1979]], "relaxed_in": "r²SCAN", "starting_structure": "a calculated one, made by putting other elements into a structure from the Materials Project or the Crystallography Open Database and relaxing it with the learned potential PET-OMat"}, "ground_state": {"method": "r²SCAN", "program": "our DFT code", "energy_above_hull_meV_per_atom": 11, "magnetic_order": "none"}, "notes_on_the_results": {"notes": ["Within 1.5 eV of the Fermi level the density of states, per eV and atom and averaged over about 0.1 eV, is highest (0.96) at the lower end of that range. Within 1.5 eV of the Fermi level it is lowest (0.18) at −0.55 eV."]}, "run_times": {"this_property": ["Our DFT code, r²SCAN single point with density of states (12 atoms, 8×8×8 k-mesh, 15×15×15 k-mesh for the density of states): 44 s on 16 vCPUs (AMD EPYC)."]}}